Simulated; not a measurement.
{"formula": "B2CS", "space_group": "I-42d", "property": "point defect", "of": {"defect": "interstitial H"}, "method": {"name": "DD-RSH-CAM supercell at one k-point, with the atoms held where r²SCAN left them after a search in PBEsol, and corrected for its size", "program": "VASP 6.6.1, with our DFT code for the band gap and the permittivities, and pydefect 0.10.1 for the correction"}, "notes": ["Charges from +1 to −1 were calculated, in a supercell of 96 atoms whose images lie 9.7 Å apart. There, at one mean-value k-point, away from Γ, VASP relaxed twelve defect structures with PBEsol, and then, with r²SCAN, the best at each charge that the defect held. A relaxation stops, often at its first step in the second functional, once it is predicted to gain under 4 meV more in the first or 8 meV in the second, and that gain is counted. One that runs out of steps may have up to 50 meV left. The size correction (after Kumagai and Oba) uses a static permittivity of 8.2 to 9.3 by axis.", "VASP then ran DD-RSH-CAM on four of the defect's structures and on the perfect cell, with the atoms held. Those are the states that were stable in r²SCAN or might become so, and the hybrid hasn't tested any other charge. The valence-band top is the perfect cell's highest level, moved by r²SCAN's step from its k-point to the true top, and the gap of 2.3 eV is DD-RSH-CAM's by our DFT code. DD-RSH-CAM's share of exact exchange falls from 100% at short range to 14% at long range, which is the inverse of the crystal's electronic permittivity, and is half way between at 0.3 Å.", "Only its likeliest places were calculated, so a lower one may have been missed. Only the nearest neighbours are listed, so longer bonds may be left out.", "The remaining notes are on the crystal's structure and ground state.", "The gap in r²SCAN is typically 20 to 30% too narrow, by our tests."], "caution": "Some of these results are doubtful; see the notes after them.", "structure": {"cell": {"a": 4.149, "c": 8.201}, "sites": [["B", "8d", 0.1853, 0.25, 0.125], ["C", "4a", 0, 0, 0], ["S", "4b", 0, 0, 0.5]], "relaxed_in": "r²SCAN", "starting_structure": "a calculated one from the Alexandria database"}, "values": {"host_band_gap_eV": 2.31, "stable_charges": [1, -1], "transition_levels": [{"charges": "+1/-1", "above_valence_band_eV": 1.57, "below_conduction_band_eV": 0.74}]}, "ground_state": {"method": "r²SCAN", "program": "our DFT code", "energy_above_hull_meV_per_atom": 75, "magnetic_order": "none"}, "notes_on_the_results": {"notes": ["As the Fermi level rises through the gap, the defect's charge goes from +1 to −1. (+1/−1) lies 1.57 eV above the valence-band top and 0.74 eV below the conduction-band bottom. It takes more than one electron at once (negative U), and there the charge 0 lies 0.20 eV higher.", "Counting from the valence-band top, the study from r²SCAN's energies, in HSE06's gap of 2.2 eV, has (+1/0) at 1.53 eV; (0/−1) at 1.54 eV. That puts (+1/0) 0.69 eV and (0/−1) 0.68 eV below HSE06's conduction-band bottom. That study's energy at a charge of 0 isn't plain r²SCAN's, whose self-interaction tends to spread a carrier. The trapped electron's energy is taken from its orbital, as calculated in the same structure without that carrier. Not all of that study's levels are settled.", "At a charge of +1, it has 1 C at 1.14 Å and 1 B at 1.36 Å. At a charge of −1, it has 2 B at 1.29 Å.", "With self-interaction taken out, the study in r²SCAN traps an electron 0.69 eV from the conduction-band bottom, at a charge of 0. Methods can differ by half an eV or more on such a carrier, even on one structure."], "on_the_method": {"known_error": "This sort of defect wasn't checked systematically, but donors' levels deeper than 0.1 eV were 0.4 eV from measured ones on average, and anion vacancies' 0.2 eV."}}, "run_times": {"this_property": ["Our DFT code, r²SCAN DFPT permittivity and Born charges with their ground state (8 atoms, 200 k-points, 11×11×11 k-mesh for the density and further k-points of its own for the field's response): 34 s on 4 vCPUs (AMD EPYC).", "Our DFT code, RPA@r²SCAN dielectric matrix at one q-point with its ground state (8 atoms, 9 k-points, 634 empty bands, 150 eV screening cutoff): 8 s on 4 vCPUs (Intel Xeon).", "Our DFT code, DD-RSH-CAM single point (8 atoms, 147 k-points): 59 s on 16 vCPUs (AMD EPYC).", "Our DFT code, DD-RSH-CAM's screened stand-in single point with band energies (8 atoms, 147 k-points, bands at 1 k-point): 3.0 min on 16 vCPUs (Intel Xeon).", "Our DFT code, r²SCAN single point (8 atoms, 128 k-points): 4 s on 4 vCPUs (Intel Xeon).", "Our DFT code, HSE06 single point with band energies (8 atoms, 147 k-points, bands at 1 k-point): 2.6 min on 16 vCPUs (Intel Xeon).", "Our DFT code, r²SCAN single point with band energies (8 atoms, 245 k-points, bands at 4 k-points): 5 s on 4 vCPUs (Intel Xeon).", "Our DFT code, r²SCAN DFPT Γ-point phonons, permittivity and Born charges with their ground state (8 atoms, 200 k-points, 11×11×11 k-mesh for the density and further k-points of its own for the field's response): 18 s on 16 vCPUs (AMD EPYC).", "pydefect, finite-size charge corrections, 21 runs: 2 to 3 s each on 4 vCPUs, summing to 48 s.", "Its runs, timed or not, include those on the perfect crystal, and the semilocal search for the defect's structures."]}}